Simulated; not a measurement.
{"formula": "K4Pa3SnO12", "space_group": "Im-3m", "property": "plasma frequency and Fermi velocity", "method": {"name": "r²SCAN", "program": "The DFT code and BoltzTraP2 26.3.1", "known_error": "In our tests on 28 metals, its plasma frequencies missed the measured ones by 13% in the median and were mostly too high, most of all in the magnets Fe and FeSn, at 1.7 and 2.6 times the measured."}, "notes": ["BoltzTraP2 interpolated the bands from 195 irreducible k-points. The sums over the Fermi surface are at 300 K, without spin–orbit coupling. The plasma frequency is Drude's, unscreened. All electrons are taken to have one mean free path λ, which isn't calculated. Correlations that make electrons heavier are left out.", "In reality an actinide's 5f bands are much changed by spin–orbit coupling and by correlation, which are left out, so these figures are only a rough guide wherever those bands reach the Fermi level.", "These are the figures of the magnetic order that is given, and can change much with that order.", "The remaining notes are on the crystal's structure and ground state.", "Few compounds of Pa have been made, so a missing competing phase is likelier than usual.", "Without a U, r²SCAN can turn an insulating oxide or halide with moments into a metal.", "r²SCAN can give a metal moments that are too large, or that the real one lacks, and can choose the wrong order."], "caution": "The crystal's structure or ground state is in some doubt; see the notes after the results.", "values": {"plasma_frequency_eV": 1.24, "rms_fermi_velocity_1e5_m_per_s": 1.03, "resistivity_times_mean_free_path_1e-16_ohm_m2": 36.4, "spin_polarisation_of_current_percent": -99}, "structure": {"cell": {"a": 8.581}, "sites": [["K", "8c", 0.25, 0.25, 0.25], ["Pa", "6b", 0, 0.5, 0.5], ["Sn", "2a", 0, 0, 0], ["O", "12d", 0.25, 0, 0.5], ["O", "12e", 0.2458, 0, 0]], "relaxed_in": "r²SCAN", "starting_structure": "a calculated one from the Alexandria database"}, "ground_state": {"method": "r²SCAN", "program": "dft", "energy_above_hull_meV_per_atom": 66, "magnetic_order": "ferromagnetic", "kind_of_order_is_decided_in_this_method": false}, "notes_on_the_results": {"notes": ["The mean plasma frequency is 0.10 eV for the majority spin and 1.23 eV for the minority spin, which add in squares. In these sums the two spins have 0.01 and 0.87 states per eV and atom, with root-mean-square velocities of 0.83 and 1.03 × 10⁵ m/s. With one relaxation time, the current's spin polarisation is 99%, in favour of the minority spin.", "The remaining notes are on the crystal's structure and ground state.", "The magnetic order is undecided, since the lowest states are too close to rank with confidence.", "The ground state's Fermi level lies less than 0.1 eV below a gap of about 3.7 eV, with 1 hole between them for every 20 atoms. A functional without exact exchange, or a high symmetry, can spread out a carrier that the real crystal traps.", "The moments vanish in a run with spin–orbit coupling, so the magnetic order that is given may exist only without it."]}, "run_times": {"this_property": ["r²SCAN single point with band energies, 7 runs (20 atoms, 7×7×7 k-mesh, spin-polarised): from 18 s (bands at 20 k-points) to 2.0 min (bands at 320 k-points) on 16 vCPUs (Intel Xeon), summing to 6.6 min.", "BoltzTraP2, band interpolation and Boltzmann transport, 4 runs (20 atoms): from 5 s (18 bands, 84 irreducible k-points) to 7 s (16 bands, 20 irreducible k-points) on 4 vCPUs (AMD EPYC), summing to 23 s.", "Together these used 1.8 vCPU-hours."]}}